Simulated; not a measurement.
{"material": "ZrO2 with Pr on 6.25% of the cation sites and compensating vacancies on 1.56% of the O sites, stress-free", "wanted": "its permittivity, stiffness and piezoelectric constants", "series": ["ZrO2 with 2 X on cation sites and 1 anion vacancy, in a cell of 32 formula units, stress-free: the element X changes", "Fluorite oxides with 2 Pr on cation sites and 1 anion vacancy, in a cell of 32 formula units, stress-free: the host changes", "ZrO2 with 2n Pr on cation sites and n anion vacancies, in a cell of 32 formula units, stress-free: the number n changes"], "method": "Plane-wave PAW DFT in our DFT code, at 0 K, in a neutral periodic cell of 32 formula units, Zr30Pr2O63, with a smooth cutoff centred at 570 eV (510 in HSE06). Structures were searched with the learned potential PET-MAD, and relaxed on the forces of r²SCAN+rVV10. The cations are in one fixed quasi-random arrangement. Vacancies and guest anions are on the lowest sites that a search of each stress-free phase found. The search for the tetragonal phase leans against forms in which Hf and Zr lose their eighth bond, so such a form can lie lower. The cell's edges are relaxed and its angles held, but for the monoclinic one. The 4f shell of Pr is held in the core. Values in r²SCAN, PBEsol, LDA and HSE06 are each relaxed again in that functional, on its own lattice. Gaps are between the last filled and the first empty level on four k-points that include Γ, after a search for lower electronic states. Optical permittivities and Born charges are by perturbation theory, on k-points that our DFT code refines. The ions' harmonic response, the stiffness and the Berry phases are by finite differences on the k-point (¼, ¼, ¼), and in HSE06 on those four points.", "definitions": "Permittivities are relative and at fixed strain, stiffnesses are at fixed field, and piezoelectric constants are the proper ones. All are those of one domain, with no part from moving walls, hopping defects or a change of phase. Axes 1, 2 and 3 are x, y and z, which lie along or near each cell's a, b and c. In the polar phase a is the long axis, and c points along the polarisation as counted from the fluorite structure. The tetragonal phase has a cell like the fluorite's, and its fourfold axis is that of its largest shift, which is usually a. d33f is along c, with the plane across it clamped. A mean is a third of the trace. The effective polar frequency is that at which one vibration with all the Born charges' strength would give the ions' part of the permittivity. The shifts are means along axis 3, for a field or a strain along it, and linearity is tested only there. Coordinations are Hoppe's effective ones.", "known_errors": ["Mean errors of r²SCAN+rVV10 against measurements at room temperature, with marks that were set beforehand: monoclinic and polar fluorites' static permittivity, 17% on 4 values (mark 25%); bulk yttria-stabilised zirconia's static permittivity, 21% on 4 values (mark 20%) and 44% on 1 change with doping, which misses; doped tetragonal and cubic films' static permittivity, 41% on 6 values (mark 25%), which misses; yttria-stabilised zirconia's optical permittivity, 9% on 1 value (mark 10%).", "For HfO2 and its alloys alone, the sizes were off by these amounts: static permittivity −31 to +145% (8 values).", "For ZrO2 and its alloys alone, the sizes were off by these amounts: static permittivity −11 to +27% (6 values); optical permittivity +9% (1 value).", "Laboratories differ by up to about half on these permittivities. Stiffnesses, piezoelectric constants, strained films and uncompensated vacancies weren't checked against measurements.", "Against denser k-meshes, in one or two doped cells, the semilocal permittivities, stiffnesses and e33 moved by 0.2% at most, and the shears' e by under 2%, but the one k-point splits tetragonal HfO2's two equal principal values by up to 6%.", "In 16 polar cells VASP, along our DFT code's patterns of shifts, differed on average by 2.9% in the ions' part of ε33, 3.7% in e33 and 0.6% in C33.", "In 3 doped hafnias, the standard deviation between two or three quasi-random arrangements was 0 to 2% in the monoclinic phase's mean static permittivity, 1 to 5% in the polar one's, 18 to 39% in the tetragonal one's and 7 to 43% in e33.", "In 5 doped zirconias, the standard deviation between two or three quasi-random arrangements was 0 to 1% in the monoclinic phase's mean static permittivity, 1 to 10% in the polar one's, 2 to 7% in the tetragonal one's and 3 to 32% in e33."], "phases": {"polar orthorhombic (Pca2₁)": {"mean_static_permittivity": {"r²SCAN+rVV10": 25.9, "r²SCAN": 26.8, "PBEsol": 27.3, "LDA": 25.6, "HSE06": 25.8}, "static_permittivity_11_22_33": {"r²SCAN+rVV10": [21.9, 27.0, 28.9], "r²SCAN": [22.4, 28.2, 29.8], "PBEsol": [23.0, 29.0, 29.7], "LDA": [21.6, 26.9, 28.2], "HSE06": [21.7, 27.1, 28.7]}, "mean_optical_permittivity": {"r²SCAN+rVV10": 5.0, "r²SCAN": 4.98, "PBEsol": 5.45, "LDA": 5.44, "HSE06": 4.63}, "e33_C_per_m2": {"r²SCAN+rVV10": -1.74, "r²SCAN": -1.53, "PBEsol": -1.62, "LDA": -1.88, "HSE06": -1.43}, "e31_C_per_m2": {"r²SCAN+rVV10": -1.58, "r²SCAN": -1.83, "PBEsol": -1.42, "LDA": -1.02, "HSE06": -1.91}, "e32_C_per_m2": {"r²SCAN+rVV10": -1.95, "r²SCAN": -1.91, "PBEsol": -1.79, "LDA": -1.74, "HSE06": -1.8}, "e15_C_per_m2": {"r²SCAN+rVV10": -0.26, "r²SCAN": -0.33, "PBEsol": -0.25, "LDA": -0.15, "HSE06": -0.37}, "e24_C_per_m2": {"r²SCAN+rVV10": 0.69, "r²SCAN": 0.69, "PBEsol": 0.74, "LDA": 0.76, "HSE06": 0.6}, "d33_pm_per_V": {"r²SCAN+rVV10": -3.2, "r²SCAN": -2.2, "PBEsol": -3.0, "LDA": -4.3, "HSE06": -1.8}, "d31_pm_per_V": {"r²SCAN+rVV10": -2.2, "r²SCAN": -3.7, "PBEsol": -1.9, "LDA": 0.1, "HSE06": -4.4}, "d32_pm_per_V": {"r²SCAN+rVV10": -3.6, "r²SCAN": -3.3, "PBEsol": -3.4, "LDA": -3.3, "HSE06": -2.8}, "d15_pm_per_V": {"r²SCAN+rVV10": -3.4, "r²SCAN": -4.7, "PBEsol": -3.5, "LDA": -1.9, "HSE06": -5.4}, "d24_pm_per_V": {"r²SCAN+rVV10": 8.5, "r²SCAN": 8.6, "PBEsol": 9.8, "LDA": 9.4, "HSE06": 7.2}, "d33f_pm_per_V": {"r²SCAN+rVV10": -5.05, "r²SCAN": -4.37, "PBEsol": -4.81, "LDA": -5.42, "HSE06": -3.9}, "C11_C22_C33_GPa": {"r²SCAN+rVV10": [345, 357, 352], "r²SCAN": [323, 357, 357], "PBEsol": [336, 349, 344], "LDA": [371, 366, 354], "HSE06": [318, 372, 372]}, "C23_C13_C12_GPa": {"r²SCAN+rVV10": [119, 107, 136], "r²SCAN": [119, 99, 126], "PBEsol": [119, 109, 136], "LDA": [126, 125, 155], "HSE06": [123, 96, 124]}, "C44_C55_C66_GPa": {"r²SCAN+rVV10": [82, 76, 108], "r²SCAN": [80, 70, 103], "PBEsol": [76, 72, 103], "LDA": [81, 80, 111], "HSE06": [83, 68, 103]}, "Hill_bulk_and_shear_moduli_GPa": {"r²SCAN+rVV10": [197, 98], "r²SCAN": [191, 95], "PBEsol": [195, 93], "LDA": [211, 98], "HSE06": [193, 96]}, "gap_eV": {"r²SCAN+rVV10": 3.77, "r²SCAN": 3.82, "PBEsol": 3.34, "LDA": 3.32, "HSE06": 4.9}, "lattice_constants_A": {"r²SCAN+rVV10": [5.297, 5.084, 5.123], "r²SCAN": [5.313, 5.097, 5.138], "PBEsol": [5.281, 5.074, 5.111], "LDA": [5.236, 5.04, 5.071], "HSE06": [5.297, 5.083, 5.124]}, "what_explains_them_in_r²SCAN+rVV10": {"volume_per_cation_site_A3": 34.49, "density_g_per_cm3": 6.058, "by_element": {"Pr": {"coordination": 6.5, "bond_A": 2.365, "bader_charge_e": 2.21, "mean_born_charge_e": 4.2, "shift_against_O_pm_per_MV_per_cm": 1.26, "shift_against_O_pm_per_percent_of_strain": -2.35}, "Zr": {"coordination": 6.6, "bond_A": 2.144, "bader_charge_e": 2.68, "mean_born_charge_e": 5.35, "shift_against_O_pm_per_MV_per_cm": 1.01, "shift_against_O_pm_per_percent_of_strain": -1.21}, "O": {"coordination": 3.3, "bond_A": 2.149, "bader_charge_e": -1.35, "mean_born_charge_e": -2.68}}, "largest_shear_stress_that_the_held_shape_leaves_GPa": 0.4, "anions'_mean_polar_shift_A": 0.275, "vacancies'_and_guest_anions'_sites": [{"what": "anion vacancy", "bonded_sites": ["Pr", "Zr", "Zr"], "nearest_dopant_A": 2.0}], "effective_polar_frequency_per_cm": 293, "ions'_part_of_the_permittivity_33": {"linear": 24.0, "between fields of ±1 MV/cm": 24.0}, "with_the_ions_clamped": {"e33_C_per_m2": 0.61, "C33_GPa": 410}, "ions'_part_of_e33_C_per_m2": {"linear": -2.35, "between strains of ±0.5%": -2.35}}}, "tetragonal (P4₂/nmc)": {"mean_static_permittivity": {"r²SCAN+rVV10": 49.0, "r²SCAN": 57.9, "PBEsol": 51.3, "LDA": 39.7, "HSE06": 61.8}, "static_permittivity's_principal_values": {"r²SCAN+rVV10": [20.7, 59.4, 67.0], "r²SCAN": [20.4, 72.1, 81.1], "PBEsol": [22.2, 62.4, 69.2], "LDA": [22.7, 45.9, 50.4], "HSE06": [20.7, 61.6, 103.1]}, "mean_optical_permittivity": {"r²SCAN+rVV10": 5.05, "r²SCAN": 5.01, "PBEsol": 5.51, "LDA": 5.53, "HSE06": 4.67}, "Hill_bulk_and_shear_moduli_GPa": {"r²SCAN+rVV10": [184, 69]}, "gap_eV": {"r²SCAN+rVV10": 4.42, "r²SCAN": 4.46, "PBEsol": 3.91, "LDA": 3.89, "HSE06": 5.61}, "lattice_constants_A": {"r²SCAN+rVV10": [5.216, 5.114, 5.117], "r²SCAN": [5.243, 5.126, 5.128], "PBEsol": [5.192, 5.101, 5.104], "LDA": [5.127, 5.061, 5.067], "HSE06": [5.222, 5.111, 5.111]}, "share_of_Hf_and_Zr_with_eight_bonds_of_those_that_vacancies_allow": {"r²SCAN+rVV10": 0.95, "r²SCAN": 0.91, "PBEsol": 0.95, "LDA": 0.95, "HSE06": 0.91}, "what_explains_them_in_r²SCAN+rVV10": {"volume_per_cation_site_A3": 34.12, "density_g_per_cm3": 6.123, "by_element": {"Pr": {"coordination": 7.3, "bond_A": 2.386, "bader_charge_e": 2.22, "mean_born_charge_e": 4.2, "shift_against_O_pm_per_MV_per_cm": 1.65}, "Zr": {"coordination": 6.6, "bond_A": 2.153, "bader_charge_e": 2.69, "mean_born_charge_e": 5.42, "shift_against_O_pm_per_MV_per_cm": 2.49}, "O": {"coordination": 3.3, "bond_A": 2.161, "bader_charge_e": -1.35, "mean_born_charge_e": -2.71}}, "largest_shear_stress_that_the_held_shape_leaves_GPa": 0.8, "anions'_mean_tetragonal_shift_along_a_b_c_A": [0.25, 0.02, 0.04], "vacancies'_and_guest_anions'_sites": [{"what": "anion vacancy", "bonded_sites": ["Pr", "Zr", "Zr", "Zr"], "nearest_dopant_A": 2.1}], "effective_polar_frequency_per_cm": 204, "ions'_part_of_the_permittivity_33": {"linear": 58.9, "between fields of ±1 MV/cm": 59.4}}}, "monoclinic (P2₁/c)": {"mean_static_permittivity": {"r²SCAN+rVV10": 20.3, "r²SCAN": 20.7, "PBEsol": 21.1, "LDA": 19.9, "HSE06": 19.9}, "static_permittivity's_principal_values": {"r²SCAN+rVV10": [16.8, 21.4, 22.8], "r²SCAN": [17.2, 21.8, 23.2], "PBEsol": [17.4, 22.1, 23.8], "LDA": [16.4, 20.7, 22.5], "HSE06": [16.9, 20.7, 22.1]}, "mean_optical_permittivity": {"r²SCAN+rVV10": 4.86, "r²SCAN": 4.81, "PBEsol": 5.26, "LDA": 5.26, "HSE06": 4.47}, "Hill_bulk_and_shear_moduli_GPa": {"r²SCAN+rVV10": [152, 87]}, "gap_eV": {"r²SCAN+rVV10": 3.91, "r²SCAN": 3.92, "PBEsol": 3.44, "LDA": 3.42, "HSE06": 5.01}, "lattice_constants_A": {"r²SCAN+rVV10": [5.299, 5.148, 5.267], "r²SCAN": [5.345, 5.177, 5.262], "PBEsol": [5.31, 5.152, 5.246], "LDA": [5.249, 5.107, 5.215], "HSE06": [5.345, 5.176, 5.234]}, "what_explains_them_in_r²SCAN+rVV10": {"angles_deg": [90.0, 90.0, 98.7], "volume_per_cation_site_A3": 35.51, "density_g_per_cm3": 5.884, "by_element": {"Pr": {"coordination": 6.3, "bond_A": 2.336, "bader_charge_e": 2.21, "mean_born_charge_e": 4.19, "shift_against_O_pm_per_MV_per_cm": 0.63}, "Zr": {"coordination": 6.6, "bond_A": 2.142, "bader_charge_e": 2.68, "mean_born_charge_e": 5.28, "shift_against_O_pm_per_MV_per_cm": 0.6}, "O": {"coordination": 3.4, "bond_A": 2.148, "bader_charge_e": -1.35, "mean_born_charge_e": -2.65}}, "largest_shear_stress_that_the_held_shape_leaves_GPa": 0.2, "vacancies'_and_guest_anions'_sites": [{"what": "anion vacancy", "bonded_sites": ["Pr", "Zr", "Zr"], "nearest_dopant_A": 2.1}], "effective_polar_frequency_per_cm": 336, "ions'_part_of_the_permittivity_33": {"linear": 16.4, "between fields of ±1 MV/cm": 16.4}}}}, "changes": {"from": "ZrO2, stress-free", "the polar phase's mean static permittivity": {"r²SCAN+rVV10": 0.9, "r²SCAN": 1.0, "PBEsol": 0.9, "LDA": 1.1, "HSE06": 1.0, "methods_agree_on_the_sign": "yes"}, "the polar phase's e33, in C/m²": {"r²SCAN+rVV10": -0.08, "r²SCAN": -0.05, "PBEsol": -0.06, "LDA": -0.1, "HSE06": -0.02, "methods_agree_on_the_sign": "yes"}, "the polar phase's d33 with its plane clamped, in pm/V": {"r²SCAN+rVV10": -0.62, "r²SCAN": -0.47, "PBEsol": -0.52, "LDA": -0.66, "HSE06": -0.34, "methods_agree_on_the_sign": "yes"}, "the tetragonal phase's mean static permittivity": {"r²SCAN+rVV10": 0.3, "r²SCAN": 1.1, "PBEsol": -0.2, "LDA": -0.5, "HSE06": 9.5, "methods_agree_on_the_sign": "no"}, "the monoclinic phase's mean static permittivity": {"r²SCAN+rVV10": 0.5, "r²SCAN": 0.6, "PBEsol": 0.5, "LDA": 0.4, "HSE06": 0.7, "methods_agree_on_the_sign": "yes"}}, "r²SCAN+rVV10_structure_of_the_polar_phase": {"cell_A": [[10.593, 0.0, 0.0], [0.0, 10.169, 0.0], [0.0, 0.0, 10.246]], "fractional_positions": {"Pr": "0.9921 0.9983 0.9946; 0.7563 0.5016 0.7490", "Zr": "0.9851 0.9911 0.5009; 0.0197 0.7530 0.7457; 0.0189 0.7569 0.2485; 0.9873 0.4896 0.9998; 0.9849 0.4902 0.4975; 0.0130 0.2595 0.7491; 0.0168 0.2623 0.2535; 0.7632 0.9852 0.7442; 0.7667 0.9952 0.2549; 0.7394 0.7678 0.0179; 0.7367 0.7608 0.4942; 0.7661 0.4907 0.2495; 0.7335 0.2572 0.0021; 0.7348 0.2552 0.4988; 0.4849 0.9919 0.9978; 0.4834 0.9938 0.4967; 0.4972 0.7627 0.7402; 0.5139 0.7580 0.2478; 0.4866 0.4889 0.0054; 0.4876 0.4874 0.5045; 0.5139 0.2522 0.7516; 0.5157 0.2582 0.2512; 0.2595 0.9918 0.7504; 0.2659 0.9923 0.2486; 0.2379 0.7541 0.9991; 0.2342 0.7577 0.4967; 0.2674 0.4862 0.7499; 0.2685 0.4914 0.2538; 0.2343 0.2624 0.0054; 0.2346 0.2563 0.5004", "O": "0.8538 0.8400 0.8671; 0.8850 0.8507 0.6223; 0.8680 0.8575 0.3757; 0.8773 0.8490 0.1331; 0.9469 0.5882 0.8189; 0.8260 0.5954 0.5494; 0.9370 0.5869 0.3087; 0.8105 0.5856 0.0499; 0.8719 0.3417 0.8796; 0.8844 0.3546 0.6214; 0.8646 0.3571 0.3751; 0.8849 0.3613 0.1283; 0.9265 0.0858 0.7911; 0.8103 0.0816 0.5598; 0.9343 0.0926 0.3212; 0.8081 0.0968 0.0825; 0.6129 0.8591 0.8738; 0.6286 0.8878 0.6232; 0.6136 0.8912 0.3746; 0.6324 0.9007 0.1269; 0.5869 0.6434 0.5962; 0.6857 0.6624 0.3155; 0.5725 0.6568 0.0724; 0.6089 0.3804 0.8808; 0.6273 0.3781 0.6199; 0.6178 0.3959 0.3739; 0.6344 0.3923 0.1271; 0.6761 0.1423 0.8301; 0.5675 0.1506 0.5752; 0.6790 0.1591 0.3240; 0.5606 0.1595 0.0733; 0.3625 0.8570 0.8713; 0.3797 0.8590 0.6184; 0.3641 0.8565 0.3705; 0.3898 0.8567 0.1202; 0.4560 0.5897 0.8267; 0.3297 0.5977 0.5794; 0.4363 0.5937 0.3292; 0.3233 0.5920 0.0765; 0.3649 0.3569 0.8757; 0.3845 0.3544 0.6259; 0.3684 0.3574 0.3780; 0.3835 0.3556 0.1281; 0.4294 0.0862 0.8198; 0.3162 0.0922 0.5735; 0.4324 0.0920 0.3225; 0.3166 0.0884 0.0691; 0.1230 0.8782 0.8639; 0.1346 0.8930 0.6193; 0.1151 0.8931 0.3737; 0.1451 0.8832 0.1287; 0.1949 0.6515 0.8209; 0.0744 0.6547 0.5693; 0.1845 0.6569 0.3227; 0.0663 0.6609 0.0664; 0.1186 0.3904 0.8766; 0.1363 0.3924 0.6270; 0.1186 0.3940 0.3768; 0.1374 0.4053 0.1276; 0.1729 0.1497 0.8327; 0.0670 0.1603 0.5683; 0.1853 0.1589 0.3235; 0.0743 0.1778 0.0836"}}, "run_times": ["one phase's search with PET-MAD, and its r²SCAN+rVV10 relaxations in our DFT code, 6 runs (95 atoms): 607 to 1,825 s each on 8 vCPUs (AMD EPYC, Intel Xeon).", "r²SCAN+rVV10 relaxations and responses to fields and strains, for 3 phases, in our DFT code (95 atoms): 2,729 s on 16 vCPUs (Intel Xeon).", "the phases relaxed again in r²SCAN, in our DFT code, with steps from PET-MAD (95 atoms): 237 s on 8 vCPUs (Intel Xeon).", "r²SCAN relaxations and responses to fields and strains, for 3 phases, in our DFT code (95 atoms): 1,592 s on 16 vCPUs (AMD EPYC).", "the phases relaxed again in PBEsol, in our DFT code, with steps from PET-MAD (95 atoms): 188 s on 8 vCPUs (Intel Xeon).", "PBEsol relaxations and responses to fields and strains, for 3 phases, in our DFT code (95 atoms): 1,240 s on 16 vCPUs (Intel Xeon 6975P-C).", "the phases relaxed again in LDA, in our DFT code, with steps from PET-MAD (95 atoms): 248 s on 8 vCPUs (Intel Xeon).", "LDA relaxations and responses to fields and strains, for 3 phases, in our DFT code (95 atoms): 2,190 s on 16 vCPUs (Intel Xeon).", "HSE06 relaxations and responses to fields and strains, for 3 phases, in our DFT code (95 atoms): 372 s on one H100."]}